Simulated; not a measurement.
{"formula": "BaIr4Se8", "space_group": "C2/m", "property": "refractive index and optical absorption", "method": {"name": "r²SCAN by independent particles, moved to HSE06's gap, without excitons, local fields, phonons or spin–orbit coupling", "program": "dft", "known_error": "In our tests on 54 crystals with direct gaps over 1.2 eV, it missed the refractive index measured below the gap by 3% on average, while Abbe numbers were about a quarter too high, and absorption near the edge was often only half the measured."}, "notes": ["If p, d or f levels of Ir form a band edge, spin–orbit coupling mixes them, which can brighten a weak or forbidden transition, though not one that parity forbids, and can shrink the spread between polarisations.", "The onsets share the error of HSE06's gap. In our tests on nine compounds of Pd, Pt or Ir without moments, none an oxide, fluoride or chloride, HSE06 missed the measured gap by 0.3 eV on average, either way.", "Coordinates of k are in the reciprocal axes of the conventional cell."], "structure": {"cell": {"a": 16.099, "b": 3.817, "c": 11.593, "beta": 128.46}, "sites": [["Ba", "2a", 0, 0, 0], ["Ir", "4i", 0.1333, 0, 0.4651], ["Ir", "4i", 0.3343, 0, 0.1792], ["Se", "4i", 0.0477, 0, 0.7639], ["Se", "4i", 0.2966, 0, 0.932], ["Se", "4i", 0.3341, 0, 0.6503], ["Se", "4i", 0.3936, 0, 0.4283]], "relaxed_in": "r²SCAN", "starting_structure": "a calculated one from the Alexandria database"}, "values": {"refractive_index_at_long_wavelengths": 3.56, "electronic_permittivity": 12.7, "refractive_index_at_589_nm": 4.46, "refractive_index_at_589_nm_by_polarisation": {"at 9° from c": 4.17, "along b": 4.45, "nearly perpendicular to the bc plane": 4.73}, "birefringence_at_long_wavelengths": 0.125, "birefringence_at_589_nm": 0.568, "abbe_number": null, "onset_of_direct_absorption_at_1_per_μm_eV": 1.73, "onset_above_band_gap_eV": 0.28, "onset_of_direct_absorption_at_10_per_μm_eV": 1.9, "direct_absorption_at_589_nm_per_μm": 12, "efficiency_of_an_ideal_solar_cell_0.5_μm_thick_by_direct_absorption_percent": 24.4}, "ground_state": {"method": "r²SCAN", "program": "dft", "energy_above_hull_meV_per_atom": 0, "magnetic_order": "none"}, "notes_on_the_results": {"notes": ["Every transition is moved up by 0.46 eV, which makes the least direct gap 1.61 eV, as in HSE06. The band gap in HSE06 is 1.46 eV, and without phonons nothing is absorbed between the two.", "The transition across r²SCAN's least direct gap, at a point near k = (0.64, 0.02, −0.06), is weak: its Kane energy 2|p|²/m is 0.29 eV, as a mean over polarisations. The first transition at that point whose mean Kane energy is 1 eV or more lies 1.30 eV higher.", "Some polarisation reaches 1 per μm at 1.61 eV, and at 1.80 eV all of them do, a spread of 0.18 eV. The first polarisation lies at 24° from c and the last at 59° from a, 87° apart.", "Up to 9 eV, the mean ε₂, smoothed by 0.1 eV, has a peak of 16 at 3.0 eV.", "Light of 589 nm lies above the direct gap, so the index there is the real part of a complex one, which we haven't tested and which can change fast with the wavelength. The mean index doesn't rise from 656 nm to 486, where it is 4.54 and 4.50, so it has no Abbe number.", "Sunlight (AM1.5G) offers 30.5 mA/cm² above the band gap of 1.46 eV, of which a film 500 nm thick on a mirror, with no reflection at its front, absorbs 22.9 by direct transitions. With only the radiative loss of a perfect absorber with that gap, a film's efficiency would be 24.4%.", "The remaining notes are on the crystal's structure and ground state.", "At its size, the gap in r²SCAN is typically 20 to 40% too narrow, by our tests, and can be under half the real one."]}, "run_times": {"this_property": ["HSE06 single point with band energies (13 atoms, 81 k-points, bands at 11 k-points): 60 s on 16 vCPUs (AMD EPYC).", "r²SCAN single point with independent-particle optics, 2 runs (13 atoms, 81 k-points): 34 s (1 k-point for the optics, 44 empty bands) and 20 min (78 empty bands, k·p interpolation between the k-points) on 4 vCPUs (AMD EPYC).", "Together these used 98 vCPU-minutes."]}}